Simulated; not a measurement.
{"formula": "Ag6Zn2Al3", "space_group": "R-3m", "property": "electric field gradients and quadrupole couplings", "method": {"name": "r²SCAN", "program": "dft", "known_error": "In our tests on 74 crystals, 83 quadrupole couplings of various elements lay typically 10% from the measured ones, and within 25% four times in five, though small ones can be far off."}, "notes": ["The gradients are for atoms at rest. Vzz is the tensor's principal value of largest size. A coupling is the size of eQVzz/h, for the isotope's tabulated quadrupole moment Q (Stone, IAEA, INDC(NDS)-0833, 2021). A site's number counts its element's sites in the structure's order."], "caution": "Some of these results are doubtful; see the notes after them.", "values": {"sites": {"Ag1": {"Vzz_1e21_V_per_m2": -0.3, "asymmetry": 0.0}, "Ag2": {"Vzz_1e21_V_per_m2": 1.31, "asymmetry": 0.0}, "Ag3": {"Vzz_1e21_V_per_m2": -2.13, "asymmetry": 0.0}, "Zn": {"Vzz_1e21_V_per_m2": -2.4, "asymmetry": 0.0, "isotope": "67Zn", "quadrupole_coupling_size_MHz": 7.07, "highest_NQR_line_MHz": 2.12}, "Al1": {"Vzz_1e21_V_per_m2": -0.71, "asymmetry": 0.0, "Vzz_axis": "along c", "isotope": "27Al", "quadrupole_coupling_size_MHz": 2.51, "highest_NQR_line_MHz": 0.752}, "Al2": {"Vzz_1e21_V_per_m2": -0.7, "asymmetry": 0.0, "Vzz_axis": "along c", "isotope": "27Al", "quadrupole_coupling_size_MHz": 2.47, "highest_NQR_line_MHz": 0.742}}}, "structure": {"cell": {"a": 2.897, "c": 73.807}, "sites": [["Ag", "6c", 0, 0, 0.0909], ["Ag", "6c", 0, 0, 0.1829], ["Ag", "6c", 0, 0, 0.3637], ["Zn", "6c", 0, 0, 0.4542], ["Al", "3a", 0, 0, 0], ["Al", "6c", 0, 0, 0.2726]], "relaxed_in": "r²SCAN", "starting_structure": "a calculated one from the Alexandria database"}, "ground_state": {"method": "r²SCAN", "program": "dft", "energy_above_hull_meV_per_atom": 39, "magnetic_order": "none"}, "notes_on_the_results": {"notes": ["By Löwdin's projections, Al1's p orbital along the axis of Vzz holds 0.97 electrons, and the two across it 0.74 each on average; Al2's p orbital along the axis of Vzz holds 0.99 electrons, and the two across it 0.74 each on average. These counts move charge from anions to cations, so they compare only between sites with like neighbours, and to about 0.03 electron. In our tests such counts followed large changes of a gradient, but not always those of about 10%.", "At Ag1, Ag2, Ag3 and Zn, a coarser mesh of k-points may change the gradient by up to a quarter, or by 0.04 × 10²¹ V/m² where it is small."]}, "run_times": {"this_property": ["r²SCAN single point with electric field gradients (11 atoms, 1,058 k-points): 15 s on 16 vCPUs (AMD EPYC).", "r²SCAN single point with electric field gradients (11 atoms, 625 k-points): 25 s on 4 vCPUs (AMD EPYC).", "r²SCAN single point (11 atoms, 625 k-points): 37 s on 4 vCPUs (AMD EPYC).", "Together these used 8.1 vCPU-minutes."]}}